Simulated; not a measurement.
{"formula": "InO", "space_group": "I4/mmm", "property": "Bader charges", "method": {"name": "r²SCAN, with Bader's analysis of the density", "program": "our DFT code", "known_error": "In our tests on over 100 crystals, our DFT code's and VASP's mean charges of an element differed by 0.01 e in the median, and by about 0.3 e at most, in perchlorates, where our DFT code's match a calculation with all the electrons."}, "notes": ["A Bader charge is not an oxidation state: in a salt it's usually smaller, and in an alloy it also counts how the atoms share the space.", "Our own script averages the atoms' charges, and gives any maximum of the density on a bond between two like atoms of a non-metal or metalloid to those atoms.", "The remaining notes are on the crystal's structure and ground state.", "The gap of an oxide of Zn, Cd, In or tetravalent Sn in r²SCAN is often half the real one."], "values": {"mean_charges_e": {"In": 1.31, "O": -1.31}, "mean_basin_volumes_Å3": {"In": 21.2, "O": 14.9}}, "structure": {"cell": {"a": 3.914, "c": 9.507}, "sites": [["In", "4e", 0, 0, 0.1458], ["O", "4d", 0, 0.5, 0.25]], "relaxed_in": "r²SCAN", "starting_structure": "a calculated one from the Alexandria database"}, "ground_state": {"method": "r²SCAN", "program": "our DFT code", "energy_above_hull_meV_per_atom": 0, "magnetic_order": "none"}, "run_times": {"this_property": ["Our DFT code, r²SCAN single point with Bader charges (4 atoms, 512 k-points): 6 s on 4 vCPUs (Intel Xeon)."]}}